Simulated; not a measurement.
{"material": "V₂AlC on Ge(111)", "family": "metallic compounds on silicon and germanium", "design": {"semiconductor": "Ge", "face": "(111)", "contact": "V2AlC"}, "name": "V₂AlC on Ge(111)", "semiconductor": "Ge", "semiconductor_face": "(111)", "contact": "V2AlC", "contact_structure": "MAX phase", "contact_space_group": "P6_3/mmc", "spin": "none, so any magnetic order is left out", "terminating_element": null, "segregated_element": null, "method": "Periodic cells of alternating semiconductor and contact, each with two interfaces and its own orientation of the contact, which takes the strain. The learned potential PET-MAD chose each cell's endings and arrangement. Our DFT code then relaxed all but the semiconductor's middle in r²SCAN (PAW, 480 eV). A barrier joins r²SCAN's Fermi level to the bulk's HSE06 band edges through the electrostatic potential in that middle, with spin–orbit coupling in the valence edge. It and the interface energy are means of the cell's two interfaces. The interface energy is against the bulk semiconductor and the strained contact, whose strain energy is the learned potential's, at the chemical potentials given, which are in the middle of any range that is left free, and against the pure element for any added atoms. That with no reservoir has each cell at the potentials that favour it least, of those that the two crystals allow. A relaxation has settled once its forces are under 0.12 eV/Å and the next step promises under 0.03 eV, or once they are under 0.35 eV/Å and two steps have gained under 0.03 eV.", "check_against_measurements": {"summary": "This method failed its comparison with measurements on such contacts. Against published barriers of 12 compound contacts on Si and Ge, half of them sputtered nitrides and most with one reading, it was 0.30 eV off (root mean square). The difference between two contacts was 0.36 eV off, which is worse than the 0.26 eV of predicting none, and had the right sign in only 7 of 18 pairs that differ by 0.2 eV or more. Three of the nitrides, including the worst miss, had an amorphous layer at the interface, which the calculation lacks, but it fails without them too. SiGe and interface energies are unchecked. So these values are this method's, and aren't known to be a real contact's.", "properties": {}}, "known_limit": "In the comparison with measurements, six of the seven contacts on Ge whose electron barriers were calculated under 0.35 eV measure 0.49 to 0.60 eV. So a low calculated electron barrier on Ge, or a high one for holes, is probably not a real contact's.", "notes": ["every interface is clean and at 0 K; the search lets the outer 3 to 4 Å of each crystal mix, which for a reactive metal can take up most or all of the contact, as that may be only 11 Å thick", "the search is short and can miss the lowest arrangement, and the barriers have no image lowering or band bending", "the k-mesh is shifted to leave out the zone's centre, so states at a band's very edge aren't sampled; a negative barrier means that the Fermi level lies in the band, and its size is rough", "VASP supplied the band edges' small steps from the k-mesh to the true extrema, and the spin–orbit shift"], "caution": "Some of these results are doubtful; see the notes after them.", "electron_barrier_eV": 0.71, "hole_barrier_eV": -0.05, "hse06_band_gap_eV": 0.65, "interface_energy_J_per_m2": 0.44, "interface_energy_with_no_reservoir_J_per_m2": 1.31, "values_are": "means over the cells", "cells_without_a_result": 0, "barrier_standard_error_eV": 0.1, "barrier_standard_error_is": "from the 0.14 eV by which such a contact's cells usually scatter", "chemical_potentials_against_the_elements_eV": {"Ge": 0.0, "V": -0.41, "Al": -0.82, "C": -0.82}, "cells": [{"contact_face": "(0001)", "contact_strains_percent": [2.1, 2.1], "area_angstrom2": 97.6, "formula": "C52Al39Ge108V104", "electron_barrier_eV": 0.7, "hole_barrier_eV": -0.04, "interface_energy_J_per_m2": 0.41, "k_mesh": [4, 4, 1], "largest_force_eV_per_angstrom": 0.067, "relaxation_settled": true, "thickest_mixed_layer_angstrom": 0.0, "contact_atoms": 195, "contact_atoms_over_3.6_angstrom_from_the_semiconductors": 143, "structure_from_the_learned_potential": {"lattice_angstrom": [[-2.007, 10.427, 0.0], [-8.027, -6.951, 0.0], [2.61, 6.186, 47.891]], "species": ["V", "V", "V", "V", "V", "V", "V", "V", "V", "V", "V", "V", "V", "C", "C", "C", "C", "C", "C", "C", "C", "C", "C", "C", "C", "C", "V", "V", "V", "V", "V", "V", "V", "V", "V", "V", "V", "V", "V", "Ge", "Ge", "Ge", "Ge", "Ge", "Ge", "Ge", "Ge", "Ge", "Ge", "Ge", "Ge", "Ge", "Ge", "Ge", "Ge", "Ge", "Ge", "Ge", "Ge", "Ge", "Ge", "Ge", "Ge", "Ge", "Ge", "Ge", "Ge", "Ge", "Ge", "Ge", "Ge", "Ge", "Ge", "Ge", "Ge", "Ge", "Ge", "Ge", "Ge", "Ge", "Ge", "Ge", "Ge", "Ge", "Ge", "Ge", "Ge", "Ge", "Ge", "Ge", "Ge", "Ge", "Ge", "Ge", "Ge", "Ge", "Ge", "Ge", "Ge", "Ge", "Ge", "Ge", "Ge", "Ge", "Ge", "Ge", "Ge", "Ge", "Ge", "Ge", "Ge", "Ge", "Ge", "Ge", "Ge", "Ge", "Ge", "Ge", "Ge", "Ge", "Ge", "Ge", "Ge", "Ge", "Ge", "Ge", "Ge", "Ge", "Ge", "Ge", "Ge", "Ge", "Ge", "Ge", "Ge", "Ge", "Ge", "Ge", "Ge", "Ge", "Ge", "Ge", "Ge", "Ge", "Ge", "Ge", "Ge", "V", "V", "V", "V", "V", "V", "V", "V", "V", "V", "V", "V", "V", "C", "C", "C", "C", "C", "C", "C", "C", "C", "C", "C", "C", "C", "V", "V", "V", "V", "V", "V", "V", "V", "V", "V", "V", "V", "V", "Al", "Al", "Al", "Al", "Al", "Al", "Al", "Al", "Al", "Al", "Al", "Al", "Al", "V", "V", "V", "V", "V", "V", "V", "V", "V", "V", "V", "V", "V", "C", "C", "C", "C", "C", "C", "C", "C", "C", "C", "C", "C", "C", "V", "V", "V", "V", "V", "V", "V", "V", "V", "V", "V", "V", "V", "Al", "Al", "Al", "Al", "Al", "Al", "Al", "Al", "Al", "Al", "Al", "Al", "Al", "V", "V", "V", "V", "V", "V", "V", "V", "V", "V", "V", "V", "V", "C", "C", "C", "C", "C", "C", "C", "C", "C", "C", "C", "C", "C", "V", "V", "V", "V", "V", "V", "V", "V", "V", "V", "V", "V", "V", "Al", "Al", "Al", "Al", "Al", "Al", "Al", "Al", "Al", "Al", "Al", "Al", "Al"], "cartesian_positions_angstrom": [[-2.138, 1.199, -15.334], [-3.393, 3.898, -15.312], [-5.11, 1.466, -15.31], [-8.012, 1.738, -15.291], [-1.691, 6.291, -15.289], [-6.782, -0.957, -15.284], [-8.461, -3.338, -15.294], [-2.927, 8.94, -15.294], [-3.863, -1.246, -15.285], [-7.219, -6.02, -15.278], [-6.333, 4.162, -15.258], [-4.643, 6.542, -15.244], [-5.536, -3.623, -15.235], [-3.543, 2.195, -14.27], [-1.842, 4.593, -14.224], [-5.248, -0.233, -14.216], [-2.308, -0.507, -14.229], [-0.603, 1.91, -14.226], [-8.162, 0.043, -14.192], [-9.397, 2.71, -14.2], [-6.478, 2.441, -14.191], [-3.089, 7.262, -14.177], [-6.935, -2.635, -14.161], [-4.785, 4.859, -14.155], [-7.702, 5.119, -14.128], [-4.01, -2.905, -14.121], [-3.658, 0.506, -13.215], [-4.909, 3.167, -13.148], [-2.008, 2.886, -13.148], [-9.557, 1.026, -13.094], [-0.77, 0.214, -13.128], [-8.348, -1.65, -13.082], [-3.202, 5.556, -13.08], [-6.649, 0.726, -13.082], [-7.85, 3.394, -13.056], [-7.119, -4.342, -13.068], [-5.404, -1.89, -13.044], [-4.456, 8.256, -13.055], [-6.163, 5.845, -12.967], [-2.231, 1.213, -11.161], [-3.411, 3.674, -11.104], [-7.361, -6.108, -11.073], [-4.116, -0.654, -11.064], [-2.938, 8.963, -11.038], [-8.56, -3.345, -11.066], [-6.838, -0.896, -11.058], [-7.986, 1.686, -11.033], [-6.161, 3.94, -11.03], [-1.723, 6.29, -11.012], [-4.497, 6.572, -11.014], [-5.693, -3.607, -11.008], [-8.033, 0.001, -8.906], [-2.016, 3.505, -8.82], [-10.015, 3.48, -8.747], [-2.017, 1.165, -7.91], [-4.044, -0.103, -8.629], [-6.033, 3.518, -8.586], [-4.073, 6.907, -8.581], [-6.02, -3.508, -8.554], [-6.053, 1.136, -7.843], [-1.993, 8.092, -7.821], [-8.054, -2.277, -7.794], [-8.048, 4.608, -7.739], [-3.999, 4.614, -7.75], [-4.037, -2.363, -7.73], [-8.027, -2.317, -5.325], [-2.007, 8.11, -5.325], [-6.02, 1.158, -5.325], [-8.027, 4.634, -5.325], [-2.007, 1.158, -5.325], [-4.013, 4.634, -5.325], [-4.013, -2.317, -5.325], [-6.02, -1.158, -4.506], [-8.027, 2.317, -4.506], [-4.013, 2.317, -4.506], [-6.02, 5.793, -4.506], [-8.027, -4.634, -4.506], [-2.007, 5.793, -4.506], [-2.007, -1.158, -4.506], [-6.02, -1.158, -2.048], [-8.027, 2.317, -2.048], [-4.013, 2.317, -2.048], [-6.02, 5.793, -2.048], [-8.027, -4.634, -2.048], [-2.007, 5.793, -2.048], [-2.007, -1.158, -2.048], [-4.013, 0.0, -1.229], [-6.02, 3.476, -1.229], [-2.007, 3.476, -1.229], [-4.013, 6.951, -1.229], [-6.02, -3.476, -1.229], [-8.027, 0.0, -1.229], [-2.007, 10.427, -1.229], [-4.013, 0.0, 1.229], [-6.02, 3.476, 1.229], [-2.007, 3.476, 1.229], [-4.013, 6.951, 1.229], [-6.02, -3.476, 1.229], [-8.027, 0.0, 1.229], [0.0, 0.0, 1.229], [-2.007, 1.158, 2.048], [-4.013, 4.634, 2.048], [-8.027, -2.317, 2.048], [-2.007, 8.11, 2.048], [-4.013, -2.317, 2.048], [-6.02, 1.158, 2.048], [-8.027, 4.634, 2.048], [-2.007, 1.158, 4.506], [-4.013, 4.634, 4.506], [-8.027, -2.317, 4.506], [-2.007, 8.11, 4.506], [-4.013, -2.317, 4.506], [-6.02, 1.158, 4.506], [-8.027, 4.634, 4.506], [-8.027, -4.634, 5.325], [-2.007, 5.793, 5.325], [-6.02, -1.158, 5.325], [-8.027, 2.317, 5.325], [-2.007, -1.158, 5.325], [-4.013, 2.317, 5.325], [-6.02, 5.793, 5.325], [-3.968, 2.33, 7.739], [-6.038, -1.203, 7.738], [-8.061, 2.354, 7.74], [-2.013, -1.186, 7.819], [-5.999, 5.807, 7.819], [-2.033, 5.812, 7.82], [-8.033, -4.633, 7.886], [-4.082, 0.013, 8.532], [-6.001, 3.418, 8.532], [-7.988, 0.051, 8.532], [-6.03, -3.487, 8.795], [-1.997, 3.484, 8.796], [-0.016, 0.011, 8.796], [-4.019, 6.952, 8.895], [-4.436, 0.116, 10.981], [-7.725, 0.316, 10.978], [-5.903, 3.057, 10.979], [-2.53, 7.716, 11.044], [-3.41, -2.561, 11.043], [-4.106, 5.29, 11.046], [-7.285, 5.523, 11.065], [-1.146, 4.844, 11.068], [-1.612, 0.072, 11.066], [-8.824, 3.329, 11.071], [-6.504, -2.358, 11.073], [-2.739, 2.511, 11.075], [-6.167, -0.549, 12.976], [-7.432, 2.137, 12.977], [-4.474, 1.891, 12.979], [-3.225, -0.826, 13.069], [-9.142, -0.274, 13.067], [-5.708, 4.576, 13.069], [-4.978, -3.237, 13.081], [-2.743, 4.264, 13.081], [-2.329, 9.401, 13.083], [-4.019, 6.952, 13.1], [-7.886, -2.944, 13.162], [-6.642, -5.606, 13.163], [-1.543, 1.598, 13.162], [-6.026, 1.159, 14.084], [-4.794, -1.51, 14.148], [-8.954, 1.428, 14.148], [-4.33, 3.562, 14.149], [-3.098, 0.898, 14.16], [-7.717, -1.246, 14.159], [-7.263, 3.827, 14.16], [-3.858, 8.649, 14.194], [-5.57, 6.245, 14.192], [-2.632, 5.965, 14.192], [-6.488, -3.916, 14.241], [-0.158, 0.622, 14.242], [-1.4, 3.298, 14.241], [-4.65, 0.194, 15.221], [-7.547, 0.45, 15.221], [-5.878, 2.832, 15.221], [-6.318, -2.199, 15.274], [-3.412, -2.487, 15.271], [-8.786, 3.092, 15.274], [-2.971, 2.584, 15.275], [-2.462, 7.669, 15.271], [-4.175, 5.246, 15.271], [-1.716, -0.097, 15.293], [-1.241, 5.007, 15.292], [-7.092, 5.52, 15.292], [-8.032, -4.633, 15.324], [-2.788, 4.277, 17.432], [-4.019, 6.95, 17.426], [-5.711, 4.525, 17.425], [-7.403, 2.127, 17.419], [-9.1, -0.255, 17.425], [-3.266, -0.799, 17.425], [-4.943, -3.207, 17.432], [-6.634, -5.63, 17.44], [-2.32, 9.352, 17.432], [-4.496, 1.864, 17.419], [-6.178, -0.522, 17.419], [-7.871, -2.928, 17.44], [-1.566, 1.602, 17.44], [-1.24, 4.988, 19.585], [-2.474, 7.658, 19.584], [-4.173, 5.252, 19.584], [-5.87, 2.844, 19.587], [-7.566, 0.441, 19.587], [-1.705, -0.096, 19.585], [-3.4, -2.5, 19.585], [-7.102, 5.518, 19.585], [-8.8, 3.11, 19.586], [-2.941, 2.578, 19.586], [-4.637, 0.173, 19.587], [-6.332, -2.23, 19.586], [-8.031, -4.64, 19.584], [-2.63, 5.966, 20.684], [-3.864, 8.638, 20.684], [-5.561, 6.233, 20.684], [-7.259, 3.826, 20.684], [-8.957, 1.419, 20.685], [-3.093, 0.886, 20.685], [-4.789, -1.52, 20.685], [-6.487, -3.926, 20.681], [-0.159, 0.618, 20.681], [-4.328, 3.56, 20.685], [-6.025, 1.153, 20.687], [-7.723, -1.252, 20.684], [-1.395, 3.292, 20.681], [-2.781, 4.272, 21.781], [-4.016, 6.945, 21.782], [-5.715, 4.54, 21.782], [-7.413, 2.133, 21.784], [-9.11, -0.273, 21.782], [-3.244, -0.808, 21.783], [-4.943, -3.214, 21.782], [-6.641, -5.62, 21.78], [-2.318, 9.352, 21.781], [-4.48, 1.866, 21.784], [-6.178, -0.541, 21.784], [-7.876, -2.947, 21.781], [-1.546, 1.598, 21.781], [-1.241, 4.987, 23.936], [-2.476, 7.66, 23.936], [-4.174, 5.254, 23.936], [-5.873, 2.848, 23.936], [-7.57, 0.441, 23.937], [-1.704, -0.094, 23.936], [-3.402, -2.5, 23.936], [-7.107, 5.521, 23.936], [-8.805, 3.115, 23.936], [-2.939, 2.58, 23.935], [-4.637, 0.173, 23.936], [-6.335, -2.233, 23.936], [-8.033, -4.638, 23.935], [-2.785, 4.27, 26.091], [-4.02, 6.944, 26.092], [-5.718, 4.537, 26.092], [-7.416, 2.131, 26.094], [-9.114, -0.275, 26.094], [-3.248, -0.81, 26.091], [-4.946, -3.216, 26.092], [-6.644, -5.622, 26.092], [-2.322, 9.349, 26.093], [-4.483, 1.864, 26.091], [-6.181, -0.542, 26.093], [-7.879, -2.948, 26.092], [-1.55, 1.596, 26.09], [-2.631, 5.964, 27.192], [-3.866, 8.639, 27.192], [-5.564, 6.232, 27.192], [-7.262, 3.826, 27.192], [-8.96, 1.42, 27.194], [-3.094, 0.886, 27.189], [-4.792, -1.521, 27.192], [-6.491, -3.928, 27.191], [-0.162, 0.618, 27.19], [-4.328, 3.558, 27.19], [-6.027, 1.152, 27.193], [-7.726, -1.254, 27.193], [-1.397, 3.291, 27.189], [-1.241, 4.981, 28.29], [-2.476, 7.658, 28.29], [-4.173, 5.249, 28.288], [-5.869, 2.845, 28.289], [-7.568, 0.438, 28.292], [-1.704, -0.093, 28.289], [-3.401, -2.501, 28.288], [-7.107, 5.519, 28.288], [-8.806, 3.115, 28.29], [-2.938, 2.576, 28.288], [-4.633, 0.173, 28.289], [-6.335, -2.236, 28.289], [-8.035, -4.641, 28.288], [-2.788, 4.252, 30.45], [-4.026, 6.935, 30.439], [-5.719, 4.538, 30.442], [-7.411, 2.141, 30.435], [-9.12, -0.289, 30.438], [-3.24, -0.805, 30.447], [-4.944, -3.216, 30.44], [-6.654, -5.606, 30.445], [-2.334, 9.36, 30.443], [-4.468, 1.863, 30.452], [-6.164, -0.548, 30.439], [-7.884, -2.96, 30.448], [-1.553, 1.601, 30.459]]}, "structure_relaxed_in_r2scan": {"lattice_angstrom": [[-2.007, 10.427, 0.0], [-8.027, -6.951, 0.0], [2.65, 6.224, 47.821]], "species": ["V", "V", "V", "V", "V", "V", "V", "V", "V", "V", "V", "V", "V", "C", "C", "C", "C", "C", "C", "C", "C", "C", "C", "C", "C", "C", "V", "V", "V", "V", "V", "V", "V", "V", "V", "V", "V", "V", "V", "Ge", "Ge", "Ge", "Ge", "Ge", "Ge", "Ge", "Ge", "Ge", "Ge", "Ge", "Ge", "Ge", "Ge", "Ge", "Ge", "Ge", "Ge", "Ge", "Ge", "Ge", "Ge", "Ge", "Ge", "Ge", "Ge", "Ge", "Ge", "Ge", "Ge", "Ge", "Ge", "Ge", "Ge", "Ge", "Ge", "Ge", "Ge", "Ge", "Ge", "Ge", "Ge", "Ge", "Ge", "Ge", "Ge", "Ge", "Ge", "Ge", "Ge", "Ge", "Ge", "Ge", "Ge", "Ge", "Ge", "Ge", "Ge", "Ge", "Ge", "Ge", "Ge", "Ge", "Ge", "Ge", "Ge", "Ge", "Ge", "Ge", "Ge", "Ge", "Ge", "Ge", "Ge", "Ge", "Ge", "Ge", "Ge", "Ge", "Ge", "Ge", "Ge", "Ge", "Ge", "Ge", "Ge", "Ge", "Ge", "Ge", "Ge", "Ge", "Ge", "Ge", "Ge", "Ge", "Ge", "Ge", "Ge", "Ge", "Ge", "Ge", "Ge", "Ge", "Ge", "Ge", "Ge", "Ge", "Ge", "V", "V", "V", "V", "V", "V", "V", "V", "V", "V", "V", "V", "V", "C", "C", "C", "C", "C", "C", "C", "C", "C", "C", "C", "C", "C", "V", "V", "V", "V", "V", "V", "V", "V", "V", "V", "V", "V", "V", "Al", "Al", "Al", "Al", "Al", "Al", "Al", "Al", "Al", "Al", "Al", "Al", "Al", "V", "V", "V", "V", "V", "V", "V", "V", "V", "V", "V", "V", "V", "C", "C", "C", "C", "C", "C", "C", "C", "C", "C", "C", "C", "C", "V", "V", "V", "V", "V", "V", "V", "V", "V", "V", "V", "V", "V", "Al", "Al", "Al", "Al", "Al", "Al", "Al", "Al", "Al", "Al", "Al", "Al", "Al", "V", "V", "V", "V", "V", "V", "V", "V", "V", "V", "V", "V", "V", "C", "C", "C", "C", "C", "C", "C", "C", "C", "C", "C", "C", "C", "V", "V", "V", "V", "V", "V", "V", "V", "V", "V", "V", "V", "V", "Al", "Al", "Al", "Al", "Al", "Al", "Al", "Al", "Al", "Al", "Al", "Al", "Al"], "cartesian_positions_angstrom": [[-2.179, 1.173, -15.35], [-3.432, 3.862, -15.328], [-5.14, 1.436, -15.334], [-8.049, 1.708, -15.29], [-1.729, 6.261, -15.285], [-6.823, -0.977, -15.289], [-8.497, -3.361, -15.299], [-2.96, 8.913, -15.304], [-3.894, -1.262, -15.306], [-7.263, -6.046, -15.29], [-6.367, 4.129, -15.273], [-4.681, 6.514, -15.258], [-5.575, -3.653, -15.249], [-3.579, 2.166, -14.29], [-1.885, 4.572, -14.215], [-5.285, -0.272, -14.232], [-2.352, -0.531, -14.234], [-0.64, 1.891, -14.228], [-8.201, 0.017, -14.176], [-9.435, 2.686, -14.199], [-6.521, 2.413, -14.204], [-3.128, 7.233, -14.171], [-6.974, -2.666, -14.164], [-4.827, 4.825, -14.164], [-7.741, 5.089, -14.137], [-4.057, -2.938, -14.138], [-3.73, 0.494, -13.214], [-4.957, 3.113, -13.159], [-2.063, 2.86, -13.174], [-9.601, 1.007, -13.095], [-0.814, 0.192, -13.155], [-8.379, -1.68, -13.078], [-3.274, 5.526, -13.084], [-6.63, 0.714, -13.095], [-7.887, 3.385, -13.059], [-7.149, -4.366, -13.07], [-5.439, -1.929, -13.068], [-4.515, 8.23, -13.08], [-6.209, 5.805, -12.981], [-2.283, 1.176, -11.164], [-3.464, 3.59, -11.113], [-7.432, -6.179, -11.086], [-4.338, -0.534, -11.072], [-3.047, 8.97, -11.081], [-8.663, -3.432, -11.09], [-6.924, -0.896, -11.047], [-7.992, 1.645, -11.058], [-6.205, 3.794, -11.068], [-1.775, 6.248, -11.026], [-4.576, 6.574, -11.06], [-5.668, -3.591, -11.059], [-8.051, -0.024, -8.76], [-2.021, 3.52, -8.746], [-10.017, 3.486, -8.701], [-2.033, 1.165, -7.903], [-4.066, -0.077, -8.624], [-6.036, 3.514, -8.602], [-4.072, 6.922, -8.622], [-6.026, -3.496, -8.592], [-6.06, 1.149, -7.83], [-2.012, 8.102, -7.823], [-8.057, -2.314, -7.781], [-8.042, 4.619, -7.749], [-4.002, 4.633, -7.764], [-4.04, -2.349, -7.749], [-8.027, -2.317, -5.325], [-2.007, 8.11, -5.325], [-6.02, 1.158, -5.325], [-8.027, 4.634, -5.325], [-2.007, 1.158, -5.325], [-4.013, 4.634, -5.325], [-4.013, -2.317, -5.325], [-6.02, -1.158, -4.506], [-8.027, 2.317, -4.506], [-4.013, 2.317, -4.506], [-6.02, 5.793, -4.506], [-8.027, -4.634, -4.506], [-2.007, 5.793, -4.506], [-2.007, -1.158, -4.506], [-6.02, -1.158, -2.048], [-8.027, 2.317, -2.048], [-4.013, 2.317, -2.048], [-6.02, 5.793, -2.048], [-8.027, -4.634, -2.048], [-2.007, 5.793, -2.048], [-2.007, -1.158, -2.048], [-4.013, 0.0, -1.229], [-6.02, 3.476, -1.229], [-2.007, 3.476, -1.229], [-4.013, 6.951, -1.229], [-6.02, -3.476, -1.229], [-8.027, 0.0, -1.229], [-2.007, 10.427, -1.229], [-4.013, 0.0, 1.229], [-6.02, 3.476, 1.229], [-2.007, 3.476, 1.229], [-4.013, 6.951, 1.229], [-6.02, -3.476, 1.229], [-8.027, 0.0, 1.229], [0.0, 0.0, 1.229], [-2.007, 1.158, 2.048], [-4.013, 4.634, 2.048], [-8.027, -2.317, 2.048], [-2.007, 8.11, 2.048], [-4.013, -2.317, 2.048], [-6.02, 1.158, 2.048], [-8.027, 4.634, 2.048], [-2.007, 1.158, 4.506], [-4.013, 4.634, 4.506], [-8.027, -2.317, 4.506], [-2.007, 8.11, 4.506], [-4.013, -2.317, 4.506], [-6.02, 1.158, 4.506], [-8.027, 4.634, 4.506], [-8.027, -4.634, 5.325], [-2.007, 5.793, 5.325], [-6.02, -1.158, 5.325], [-8.027, 2.317, 5.325], [-2.007, -1.158, 5.325], [-4.013, 2.317, 5.325], [-6.02, 5.793, 5.325], [-4.021, 2.306, 7.742], [-6.036, -1.156, 7.741], [-8.02, 2.323, 7.741], [-1.982, -1.171, 7.843], [-6.03, 5.824, 7.842], [-2.038, 5.768, 7.843], [-8.029, -4.64, 7.856], [-4.057, 0.001, 8.587], [-6.007, 3.44, 8.592], [-8.01, 0.03, 8.586], [-6.058, -3.422, 8.707], [-2.042, 3.408, 8.712], [0.067, -0.005, 8.71], [-4.018, 6.949, 8.832], [-4.494, 0.07, 11.037], [-7.725, 0.39, 11.033], [-5.826, 3.016, 11.037], [-2.559, 7.767, 11.08], [-3.438, -2.633, 11.086], [-4.032, 5.285, 11.08], [-7.275, 5.429, 11.088], [-1.067, 4.89, 11.085], [-1.681, 0.111, 11.088], [-9.007, 3.369, 11.098], [-6.454, -2.55, 11.097], [-2.587, 2.635, 11.104], [-6.18, -0.569, 12.989], [-7.444, 2.158, 12.987], [-4.452, 1.886, 12.994], [-3.23, -0.82, 13.09], [-9.13, -0.268, 13.09], [-5.704, 4.564, 13.093], [-4.977, -3.25, 13.115], [-2.728, 4.273, 13.118], [-2.342, 9.407, 13.115], [-4.016, 6.95, 13.128], [-7.888, -2.978, 13.18], [-6.67, -5.587, 13.179], [-1.509, 1.615, 13.186], [-6.021, 1.157, 14.071], [-4.795, -1.516, 14.156], [-8.952, 1.434, 14.156], [-4.319, 3.557, 14.157], [-3.09, 0.896, 14.17], [-7.712, -1.25, 14.168], [-7.264, 3.829, 14.166], [-3.86, 8.648, 14.213], [-5.564, 6.236, 14.212], [-2.621, 5.967, 14.213], [-6.478, -3.923, 14.273], [-0.159, 0.617, 14.276], [-1.395, 3.303, 14.277], [-4.651, 0.187, 15.239], [-7.545, 0.458, 15.237], [-5.866, 2.83, 15.238], [-6.323, -2.199, 15.296], [-3.402, -2.491, 15.295], [-8.776, 3.096, 15.297], [-2.963, 2.576, 15.3], [-2.46, 7.666, 15.296], [-4.166, 5.245, 15.296], [-1.712, -0.098, 15.322], [-1.232, 5.007, 15.322], [-7.088, 5.517, 15.321], [-8.028, -4.635, 15.362], [-2.783, 4.276, 17.44], [-4.016, 6.948, 17.435], [-5.706, 4.518, 17.431], [-7.397, 2.127, 17.422], [-9.092, -0.25, 17.433], [-3.27, -0.799, 17.431], [-4.94, -3.209, 17.438], [-6.632, -5.632, 17.45], [-2.317, 9.352, 17.44], [-4.496, 1.861, 17.422], [-6.178, -0.521, 17.422], [-7.865, -2.928, 17.451], [-1.565, 1.602, 17.451], [-1.235, 4.993, 19.573], [-2.469, 7.663, 19.574], [-4.169, 5.258, 19.573], [-5.865, 2.849, 19.576], [-7.561, 0.447, 19.577], [-1.699, -0.093, 19.572], [-3.395, -2.495, 19.573], [-7.098, 5.525, 19.571], [-8.795, 3.115, 19.573], [-2.938, 2.583, 19.572], [-4.633, 0.179, 19.576], [-6.326, -2.224, 19.573], [-8.026, -4.635, 19.569], [-2.627, 5.968, 20.674], [-3.86, 8.641, 20.674], [-5.559, 6.236, 20.674], [-7.256, 3.828, 20.673], [-8.954, 1.421, 20.676], [-3.09, 0.888, 20.674], [-4.786, -1.517, 20.675], [-6.485, -3.924, 20.67], [-0.156, 0.619, 20.67], [-4.326, 3.562, 20.675], [-6.022, 1.156, 20.678], [-7.72, -1.25, 20.674], [-1.393, 3.294, 20.67], [-2.783, 4.271, 21.773], [-4.018, 6.945, 21.774], [-5.716, 4.54, 21.775], [-7.414, 2.134, 21.776], [-9.112, -0.275, 21.775], [-3.245, -0.809, 21.775], [-4.944, -3.214, 21.773], [-6.642, -5.62, 21.772], [-2.319, 9.351, 21.773], [-4.481, 1.866, 21.776], [-6.178, -0.542, 21.776], [-7.876, -2.948, 21.772], [-1.548, 1.597, 21.771], [-1.234, 4.988, 23.912], [-2.47, 7.662, 23.912], [-4.168, 5.255, 23.912], [-5.867, 2.85, 23.912], [-7.564, 0.443, 23.913], [-1.698, -0.093, 23.911], [-3.397, -2.499, 23.912], [-7.102, 5.523, 23.911], [-8.799, 3.117, 23.912], [-2.933, 2.582, 23.911], [-4.632, 0.175, 23.913], [-6.33, -2.231, 23.912], [-8.027, -4.637, 23.91], [-2.783, 4.272, 26.048], [-4.018, 6.945, 26.05], [-5.716, 4.539, 26.049], [-7.414, 2.132, 26.052], [-9.111, -0.273, 26.051], [-3.246, -0.809, 26.049], [-4.944, -3.214, 26.049], [-6.642, -5.621, 26.05], [-2.32, 9.351, 26.05], [-4.482, 1.865, 26.048], [-6.18, -0.541, 26.051], [-7.877, -2.947, 26.049], [-1.548, 1.597, 26.047], [-2.626, 5.967, 27.15], [-3.862, 8.642, 27.15], [-5.559, 6.234, 27.15], [-7.257, 3.828, 27.151], [-8.955, 1.423, 27.153], [-3.09, 0.888, 27.146], [-4.788, -1.519, 27.15], [-6.486, -3.926, 27.15], [-0.158, 0.621, 27.149], [-4.324, 3.561, 27.148], [-6.022, 1.155, 27.151], [-7.722, -1.252, 27.152], [-1.393, 3.292, 27.147], [-1.237, 4.986, 28.249], [-2.472, 7.663, 28.252], [-4.168, 5.255, 28.248], [-5.863, 2.852, 28.25], [-7.562, 0.445, 28.254], [-1.7, -0.087, 28.248], [-3.397, -2.496, 28.25], [-7.1, 5.525, 28.249], [-8.799, 3.121, 28.252], [-2.933, 2.582, 28.247], [-4.628, 0.178, 28.249], [-6.329, -2.23, 28.25], [-8.029, -4.635, 28.248], [-2.791, 4.257, 30.391], [-4.026, 6.939, 30.38], [-5.72, 4.545, 30.388], [-7.409, 2.148, 30.375], [-9.118, -0.281, 30.372], [-3.236, -0.804, 30.39], [-4.94, -3.211, 30.388], [-6.652, -5.597, 30.389], [-2.332, 9.364, 30.379], [-4.468, 1.868, 30.394], [-6.16, -0.544, 30.38], [-7.879, -2.953, 30.389], [-1.549, 1.606, 30.397]]}}, {"contact_face": "(0001)", "contact_strains_percent": [2.1, 2.1], "area_angstrom2": 97.6, "formula": "C52Al39Ge110V104", "electron_barrier_eV": 0.71, "hole_barrier_eV": -0.06, "interface_energy_J_per_m2": 0.46, "k_mesh": [4, 4, 1], "largest_force_eV_per_angstrom": 0.116, "relaxation_settled": true, "thickest_mixed_layer_angstrom": 0.0, "contact_atoms": 195, "contact_atoms_over_3.6_angstrom_from_the_semiconductors": 143, "structure_from_the_learned_potential": {"lattice_angstrom": [[-2.007, 10.427, 0.0], [-8.027, -6.951, 0.0], [-1.529, 3.039, 47.94]], "species": ["V", "V", "V", "V", "V", "V", "V", "V", "V", "V", "V", "V", "V", "C", "C", "C", "C", "C", "C", "C", "C", "C", "C", "C", "C", "C", "V", "V", "V", "V", "V", "V", "V", "V", "V", "V", "V", "V", "V", "Ge", "Ge", "Ge", "Ge", "Ge", "Ge", "Ge", "Ge", "Ge", "Ge", "Ge", "Ge", "Ge", "Ge", "Ge", "Ge", "Ge", "Ge", "Ge", "Ge", "Ge", "Ge", "Ge", "Ge", "Ge", "Ge", "Ge", "Ge", "Ge", "Ge", "Ge", "Ge", "Ge", "Ge", "Ge", "Ge", "Ge", "Ge", "Ge", "Ge", "Ge", "Ge", "Ge", "Ge", "Ge", "Ge", "Ge", "Ge", "Ge", "Ge", "Ge", "Ge", "Ge", "Ge", "Ge", "Ge", "Ge", "Ge", "Ge", "Ge", "Ge", "Ge", "Ge", "Ge", "Ge", "Ge", "Ge", "Ge", "Ge", "Ge", "Ge", "Ge", "Ge", "Ge", "Ge", "Ge", "Ge", "Ge", "Ge", "Ge", "Ge", "Ge", "Ge", "Ge", "Ge", "Ge", "Ge", "Ge", "Ge", "Ge", "Ge", "Ge", "Ge", "Ge", "Ge", "Ge", "Ge", "Ge", "Ge", "Ge", "Ge", "Ge", "Ge", "Ge", "Ge", "Ge", "Ge", "Ge", "Ge", "Ge", "V", "V", "V", "V", "V", "V", "V", "V", "V", "V", "V", "V", "V", "C", "C", "C", "C", "C", "C", "C", "C", "C", "C", "C", "C", "C", "V", "V", "V", "V", "V", "V", "V", "V", "V", "V", "V", "V", "V", "Al", "Al", "Al", "Al", "Al", "Al", "Al", "Al", "Al", "Al", "Al", "Al", "Al", "V", "V", "V", "V", "V", "V", "V", "V", "V", "V", "V", "V", "V", "C", "C", "C", "C", "C", "C", "C", "C", "C", "C", "C", "C", "C", "V", "V", "V", "V", "V", "V", "V", "V", "V", "V", "V", "V", "V", "Al", "Al", "Al", "Al", "Al", "Al", "Al", "Al", "Al", "Al", "Al", "Al", "Al", "V", "V", "V", "V", "V", "V", "V", "V", "V", "V", "V", "V", "V", "C", "C", "C", "C", "C", "C", "C", "C", "C", "C", "C", "C", "C", "V", "V", "V", "V", "V", "V", "V", "V", "V", "V", "V", "V", "V", "Al", "Al", "Al", "Al", "Al", "Al", "Al", "Al", "Al", "Al", "Al", "Al", "Al"], "cartesian_positions_angstrom": [[-7.746, 3.559, -15.309], [-5.112, 4.905, -15.307], [-5.263, 1.952, -15.308], [-5.572, -3.928, -15.313], [-7.895, 0.626, -15.313], [-2.65, 3.29, -15.311], [-4.957, 7.84, -15.297], [-5.418, -0.98, -15.31], [-2.341, 9.178, -15.296], [-8.202, -5.268, -15.308], [-2.496, 6.237, -15.308], [-2.8, 0.35, -15.295], [-8.049, -2.321, -15.324], [-6.815, 4.995, -14.22], [-6.972, 2.042, -14.221], [-4.336, 3.383, -14.218], [-9.435, 3.651, -14.205], [-4.65, -2.5, -14.217], [-1.564, 7.664, -14.216], [-4.191, 6.323, -14.205], [-4.497, 0.447, -14.204], [-1.877, 1.779, -14.213], [-7.275, -3.841, -14.232], [-7.117, -0.89, -14.233], [-2.028, -1.16, -14.192], [-1.724, 4.724, -14.229], [-6.04, 3.472, -13.143], [-6.358, -2.413, -13.139], [-0.944, 3.218, -13.137], [-8.807, -0.81, -13.135], [-6.5, -5.352, -13.103], [-6.193, 0.534, -13.105], [-3.256, 7.733, -13.098], [-8.664, 2.134, -13.093], [-3.743, -1.07, -13.099], [-1.089, 0.28, -13.096], [-5.888, 6.416, -13.091], [-3.418, 4.81, -13.1], [-3.569, 1.873, -13.085], [-8.046, -2.318, -11.098], [-5.27, 2.034, -11.082], [-7.68, 3.509, -11.08], [-5.197, 4.87, -11.08], [-2.873, 0.267, -11.069], [-5.65, -3.87, -11.059], [-2.391, 9.275, -11.07], [-7.897, 0.544, -11.059], [-2.561, 3.338, -11.056], [-4.854, 7.832, -11.069], [-2.461, 6.187, -11.016], [-8.164, -5.202, -11.012], [-5.491, -0.985, -11.012], [-6.01, 3.478, -8.875], [-0.029, 0.053, -8.771], [-3.942, 6.946, -8.772], [-4.027, -0.052, -8.758], [-8.028, -2.316, -7.942], [-8.0, 0.114, -8.584], [-5.932, -3.55, -8.582], [-2.117, 3.435, -8.582], [-5.961, 1.204, -7.781], [-8.008, 4.564, -7.783], [-3.945, -2.338, -7.774], [-2.019, 8.173, -7.771], [-4.076, 4.656, -7.774], [-2.044, 1.112, -7.767], [-8.027, -2.317, -5.325], [-2.007, 8.11, -5.325], [-6.02, 1.158, -5.325], [-8.027, 4.634, -5.325], [-2.007, 1.158, -5.325], [-4.013, 4.634, -5.325], [-4.013, -2.317, -5.325], [-6.02, -1.158, -4.506], [-8.027, 2.317, -4.506], [-4.013, 2.317, -4.506], [-6.02, 5.793, -4.506], [-8.027, -4.634, -4.506], [-2.007, 5.793, -4.506], [-2.007, -1.158, -4.506], [-6.02, -1.158, -2.048], [-8.027, 2.317, -2.048], [-4.013, 2.317, -2.048], [-6.02, 5.793, -2.048], [-8.027, -4.634, -2.048], [-2.007, 5.793, -2.048], [-2.007, -1.158, -2.048], [-4.013, 0.0, -1.229], [-6.02, 3.476, -1.229], [-2.007, 3.476, -1.229], [-4.013, 6.951, -1.229], [-6.02, -3.476, -1.229], [-8.027, 0.0, -1.229], [-2.007, 10.427, -1.229], [-4.013, 0.0, 1.229], [-6.02, 3.476, 1.229], [-2.007, 3.476, 1.229], [-4.013, 6.951, 1.229], [-6.02, -3.476, 1.229], [-8.027, 0.0, 1.229], [0.0, 0.0, 1.229], [-2.007, 1.158, 2.048], [-4.013, 4.634, 2.048], [-8.027, -2.317, 2.048], [-2.007, 8.11, 2.048], [-4.013, -2.317, 2.048], [-6.02, 1.158, 2.048], [-8.027, 4.634, 2.048], [-2.007, 1.158, 4.506], [-4.013, 4.634, 4.506], [-8.027, -2.317, 4.506], [-2.007, 8.11, 4.506], [-4.013, -2.317, 4.506], [-6.02, 1.158, 4.506], [-8.027, 4.634, 4.506], [-8.027, -4.634, 5.325], [-2.007, 5.793, 5.325], [-6.02, -1.158, 5.325], [-8.027, 2.317, 5.325], [-2.007, -1.158, 5.325], [-4.013, 2.317, 5.325], [-6.02, 5.793, 5.325], [-7.977, -4.592, 7.755], [-6.086, -1.127, 7.758], [-2.005, 5.724, 7.759], [-6.079, 5.737, 7.799], [-4.036, 2.393, 7.796], [-7.955, 2.3, 7.796], [-4.036, 6.839, 8.586], [-9.93, 3.521, 8.586], [-4.105, 0.074, 8.588], [-2.01, -1.156, 7.944], [-8.106, -0.023, 8.744], [-6.015, -3.401, 8.742], [-1.952, 3.427, 8.752], [-6.022, 3.475, 8.93], [-1.564, 7.735, 11.013], [-4.564, -2.493, 11.014], [-1.892, 1.746, 11.016], [-4.144, 6.383, 11.052], [-9.464, 3.669, 11.051], [-4.452, 0.414, 11.052], [-7.174, -0.781, 11.059], [-1.739, 4.624, 11.063], [-7.127, -3.8, 11.062], [-6.857, 4.981, 11.078], [-4.308, 3.48, 11.076], [-6.887, 2.014, 11.079], [-2.004, -1.146, 11.09], [-8.027, -2.306, 13.062], [-2.474, 6.252, 13.085], [-5.398, -0.972, 13.085], [-8.185, -5.251, 13.083], [-5.11, 4.916, 13.097], [-7.715, 3.562, 13.094], [-5.24, 1.98, 13.094], [-4.928, 7.854, 13.127], [-2.785, 0.353, 13.126], [-2.325, 9.199, 13.125], [-2.617, 3.291, 13.11], [-7.893, 0.634, 13.11], [-5.548, -3.898, 13.113], [-1.084, 0.285, 14.219], [-3.238, 7.761, 14.221], [-3.713, -1.064, 14.221], [-3.399, 4.822, 14.198], [-0.919, 3.218, 14.195], [-6.336, -2.387, 14.196], [-6.486, -5.337, 14.198], [-8.807, -0.8, 14.195], [-6.178, 0.545, 14.197], [-3.553, 1.88, 14.22], [-5.867, 6.428, 14.222], [-8.649, 2.151, 14.219], [-6.023, 3.486, 14.204], [-2.008, -1.148, 15.31], [-1.696, 4.732, 15.287], [-7.106, -0.884, 15.287], [-4.164, 6.33, 15.303], [-9.414, 3.671, 15.301], [-7.258, -3.818, 15.288], [-4.487, 0.455, 15.302], [-1.848, 1.796, 15.302], [-4.639, -2.482, 15.303], [-1.545, 7.667, 15.302], [-4.325, 3.4, 15.297], [-6.944, 2.059, 15.296], [-6.797, 4.997, 15.298], [-2.47, 6.244, 17.456], [-2.625, 3.311, 17.455], [-2.782, 0.368, 17.458], [-4.943, 7.85, 17.458], [-5.098, 4.91, 17.456], [-5.251, 1.972, 17.456], [-5.41, -0.97, 17.456], [-5.564, -3.913, 17.455], [-7.718, 3.573, 17.456], [-7.872, 0.63, 17.455], [-8.029, -2.308, 17.452], [-8.181, -5.245, 17.456], [-2.315, 9.189, 17.458], [-1.547, 7.673, 19.613], [-1.701, 4.732, 19.613], [-1.856, 1.793, 19.613], [-2.01, -1.149, 19.612], [-4.171, 6.336, 19.613], [-4.325, 3.396, 19.613], [-4.48, 0.455, 19.613], [-4.635, -2.486, 19.613], [-6.796, 5.0, 19.613], [-6.95, 2.059, 19.613], [-7.105, -0.882, 19.613], [-7.258, -3.822, 19.613], [-9.419, 3.664, 19.613], [-3.245, 7.764, 20.711], [-3.399, 4.823, 20.711], [-3.554, 1.882, 20.711], [-3.708, -1.059, 20.711], [-5.869, 6.427, 20.711], [-6.023, 3.486, 20.711], [-6.178, 0.545, 20.712], [-6.332, -2.396, 20.712], [-6.486, -5.336, 20.711], [-8.648, 2.149, 20.711], [-8.802, -0.792, 20.712], [-0.929, 3.219, 20.712], [-1.084, 0.278, 20.711], [-2.472, 6.249, 21.81], [-2.626, 3.308, 21.81], [-2.78, 0.367, 21.809], [-4.942, 7.853, 21.809], [-5.096, 4.912, 21.809], [-5.25, 1.971, 21.81], [-5.405, -0.97, 21.81], [-5.559, -3.911, 21.81], [-7.72, 3.575, 21.81], [-7.874, 0.634, 21.81], [-8.029, -2.307, 21.81], [-8.183, -5.248, 21.81], [-2.318, 9.19, 21.809], [-1.546, 7.674, 23.964], [-1.7, 4.733, 23.964], [-1.854, 1.792, 23.963], [-2.009, -1.149, 23.963], [-4.17, 6.337, 23.963], [-4.324, 3.396, 23.963], [-4.478, 0.455, 23.963], [-4.633, -2.486, 23.963], [-6.794, 5.0, 23.963], [-6.948, 2.059, 23.964], [-7.103, -0.881, 23.964], [-7.257, -3.822, 23.964], [-9.418, 3.663, 23.964], [-2.474, 6.242, 26.121], [-2.629, 3.301, 26.12], [-2.783, 0.36, 26.12], [-4.944, 7.846, 26.121], [-5.098, 4.905, 26.12], [-5.253, 1.964, 26.12], [-5.407, -0.976, 26.12], [-5.561, -3.917, 26.12], [-7.722, 3.569, 26.121], [-7.877, 0.628, 26.121], [-8.031, -2.313, 26.121], [-8.185, -5.254, 26.12], [-2.32, 9.183, 26.121], [-3.248, 7.759, 27.22], [-3.402, 4.818, 27.219], [-3.556, 1.877, 27.219], [-3.711, -1.064, 27.219], [-5.872, 6.422, 27.219], [-6.026, 3.481, 27.219], [-6.18, 0.54, 27.219], [-6.334, -2.401, 27.219], [-6.489, -5.342, 27.219], [-8.65, 2.144, 27.22], [-8.804, -0.797, 27.22], [-0.932, 3.213, 27.219], [-1.086, 0.273, 27.219], [-1.548, 7.669, 28.318], [-1.703, 4.727, 28.317], [-1.857, 1.788, 28.317], [-2.012, -1.153, 28.317], [-4.172, 6.332, 28.317], [-4.326, 3.391, 28.317], [-4.48, 0.451, 28.317], [-4.635, -2.49, 28.318], [-6.796, 4.996, 28.318], [-6.95, 2.055, 28.317], [-7.104, -0.886, 28.317], [-7.259, -3.827, 28.318], [-9.42, 3.66, 28.317], [-2.477, 6.239, 30.469], [-2.631, 3.3, 30.475], [-2.785, 0.364, 30.474], [-4.945, 7.848, 30.471], [-5.098, 4.902, 30.473], [-5.249, 1.966, 30.474], [-5.403, -0.973, 30.472], [-5.562, -3.916, 30.473], [-7.722, 3.571, 30.471], [-7.873, 0.629, 30.469], [-8.032, -2.313, 30.471], [-8.191, -5.25, 30.472], [-2.323, 9.187, 30.469]]}, "structure_relaxed_in_r2scan": {"lattice_angstrom": [[-2.007, 10.427, 0.0], [-8.027, -6.951, 0.0], [-1.529, 3.043, 47.891]], "species": ["V", "V", "V", "V", "V", "V", "V", "V", "V", "V", "V", "V", "V", "C", "C", "C", "C", "C", "C", "C", "C", "C", "C", "C", "C", "C", "V", "V", "V", "V", "V", "V", "V", "V", "V", "V", "V", "V", "V", "Ge", "Ge", "Ge", "Ge", "Ge", "Ge", "Ge", "Ge", "Ge", "Ge", "Ge", "Ge", "Ge", "Ge", "Ge", "Ge", "Ge", "Ge", "Ge", "Ge", "Ge", "Ge", "Ge", "Ge", "Ge", "Ge", "Ge", "Ge", "Ge", "Ge", "Ge", "Ge", "Ge", "Ge", "Ge", "Ge", "Ge", "Ge", "Ge", "Ge", "Ge", "Ge", "Ge", "Ge", "Ge", "Ge", "Ge", "Ge", "Ge", "Ge", "Ge", "Ge", "Ge", "Ge", "Ge", "Ge", "Ge", "Ge", "Ge", "Ge", "Ge", "Ge", "Ge", "Ge", "Ge", "Ge", "Ge", "Ge", "Ge", "Ge", "Ge", "Ge", "Ge", "Ge", "Ge", "Ge", "Ge", "Ge", "Ge", "Ge", "Ge", "Ge", "Ge", "Ge", "Ge", "Ge", "Ge", "Ge", "Ge", "Ge", "Ge", "Ge", "Ge", "Ge", "Ge", "Ge", "Ge", "Ge", "Ge", "Ge", "Ge", "Ge", "Ge", "Ge", "Ge", "Ge", "Ge", "Ge", "Ge", "Ge", "V", "V", "V", "V", "V", "V", "V", "V", "V", "V", "V", "V", "V", "C", "C", "C", "C", "C", "C", "C", "C", "C", "C", "C", "C", "C", "V", "V", "V", "V", "V", "V", "V", "V", "V", "V", "V", "V", "V", "Al", "Al", "Al", "Al", "Al", "Al", "Al", "Al", "Al", "Al", "Al", "Al", "Al", "V", "V", "V", "V", "V", "V", "V", "V", "V", "V", "V", "V", "V", "C", "C", "C", "C", "C", "C", "C", "C", "C", "C", "C", "C", "C", "V", "V", "V", "V", "V", "V", "V", "V", "V", "V", "V", "V", "V", "Al", "Al", "Al", "Al", "Al", "Al", "Al", "Al", "Al", "Al", "Al", "Al", "Al", "V", "V", "V", "V", "V", "V", "V", "V", "V", "V", "V", "V", "V", "C", "C", "C", "C", "C", "C", "C", "C", "C", "C", "C", "C", "C", "V", "V", "V", "V", "V", "V", "V", "V", "V", "V", "V", "V", "V", "Al", "Al", "Al", "Al", "Al", "Al", "Al", "Al", "Al", "Al", "Al", "Al", "Al"], "cartesian_positions_angstrom": [[-7.743, 3.555, -15.321], [-5.107, 4.901, -15.319], [-5.26, 1.947, -15.319], [-5.568, -3.936, -15.327], [-7.889, 0.624, -15.331], [-2.65, 3.287, -15.327], [-4.953, 7.833, -15.314], [-5.418, -0.987, -15.322], [-2.334, 9.174, -15.316], [-8.2, -5.27, -15.321], [-2.491, 6.231, -15.321], [-2.797, 0.346, -15.317], [-8.044, -2.325, -15.341], [-6.812, 4.991, -14.224], [-6.974, 2.039, -14.227], [-4.334, 3.376, -14.223], [-9.436, 3.648, -14.217], [-4.649, -2.509, -14.228], [-1.558, 7.663, -14.232], [-4.186, 6.321, -14.217], [-4.495, 0.437, -14.218], [-1.88, 1.776, -14.229], [-7.273, -3.845, -14.245], [-7.117, -0.894, -14.247], [-2.026, -1.166, -14.211], [-1.724, 4.718, -14.242], [-6.044, 3.467, -13.177], [-6.36, -2.42, -13.164], [-0.953, 3.213, -13.161], [-8.81, -0.81, -13.162], [-6.506, -5.349, -13.113], [-6.204, 0.525, -13.116], [-3.246, 7.738, -13.128], [-8.676, 2.13, -13.106], [-3.742, -1.086, -13.128], [-1.106, 0.278, -13.124], [-5.883, 6.418, -13.102], [-3.42, 4.804, -13.11], [-3.566, 1.857, -13.104], [-8.046, -2.323, -11.128], [-5.268, 2.051, -11.1], [-7.655, 3.499, -11.092], [-5.206, 4.838, -11.096], [-2.894, 0.228, -11.098], [-5.606, -3.852, -11.103], [-2.379, 9.321, -11.106], [-7.915, 0.549, -11.097], [-2.562, 3.292, -11.097], [-4.802, 7.806, -11.105], [-2.446, 6.204, -11.056], [-8.178, -5.204, -11.056], [-5.482, -0.994, -11.06], [-6.019, 3.489, -8.73], [-0.017, 0.017, -8.733], [-3.996, 6.971, -8.726], [-4.006, -0.014, -8.716], [-8.026, -2.315, -7.935], [-8.003, 0.092, -8.624], [-5.958, -3.532, -8.629], [-2.095, 3.455, -8.626], [-5.98, 1.202, -7.785], [-8.015, 4.591, -7.782], [-3.978, -2.323, -7.78], [-2.013, 8.153, -7.78], [-4.057, 4.654, -7.779], [-2.027, 1.135, -7.776], [-8.027, -2.317, -5.325], [-2.007, 8.11, -5.325], [-6.02, 1.158, -5.325], [-8.027, 4.634, -5.325], [-2.007, 1.158, -5.325], [-4.013, 4.634, -5.325], [-4.013, -2.317, -5.325], [-6.02, -1.158, -4.506], [-8.027, 2.317, -4.506], [-4.013, 2.317, -4.506], [-6.02, 5.793, -4.506], [-8.027, -4.634, -4.506], [-2.007, 5.793, -4.506], [-2.007, -1.158, -4.506], [-6.02, -1.158, -2.048], [-8.027, 2.317, -2.048], [-4.013, 2.317, -2.048], [-6.02, 5.793, -2.048], [-8.027, -4.634, -2.048], [-2.007, 5.793, -2.048], [-2.007, -1.158, -2.048], [-4.013, 0.0, -1.229], [-6.02, 3.476, -1.229], [-2.007, 3.476, -1.229], [-4.013, 6.951, -1.229], [-6.02, -3.476, -1.229], [-8.027, 0.0, -1.229], [-2.007, 10.427, -1.229], [-4.013, 0.0, 1.229], [-6.02, 3.476, 1.229], [-2.007, 3.476, 1.229], [-4.013, 6.951, 1.229], [-6.02, -3.476, 1.229], [-8.027, 0.0, 1.229], [0.0, 0.0, 1.229], [-2.007, 1.158, 2.048], [-4.013, 4.634, 2.048], [-8.027, -2.317, 2.048], [-2.007, 8.11, 2.048], [-4.013, -2.317, 2.048], [-6.02, 1.158, 2.048], [-8.027, 4.634, 2.048], [-2.007, 1.158, 4.506], [-4.013, 4.634, 4.506], [-8.027, -2.317, 4.506], [-2.007, 8.11, 4.506], [-4.013, -2.317, 4.506], [-6.02, 1.158, 4.506], [-8.027, 4.634, 4.506], [-8.027, -4.634, 5.325], [-2.007, 5.793, 5.325], [-6.02, -1.158, 5.325], [-8.027, 2.317, 5.325], [-2.007, -1.158, 5.325], [-4.013, 2.317, 5.325], [-6.02, 5.793, 5.325], [-7.995, -4.616, 7.764], [-6.053, -1.136, 7.764], [-2.006, 5.751, 7.764], [-6.066, 5.768, 7.804], [-4.015, 2.37, 7.8], [-7.98, 2.295, 7.802], [-4.03, 6.865, 8.635], [-9.947, 3.503, 8.64], [-4.078, 0.06, 8.64], [-2.009, -1.155, 7.938], [-8.048, -0.045, 8.697], [-6.05, -3.432, 8.696], [-1.955, 3.475, 8.7], [-6.017, 3.475, 8.77], [-1.565, 7.76, 11.072], [-4.531, -2.53, 11.077], [-1.922, 1.734, 11.078], [-4.134, 6.362, 11.103], [-9.448, 3.668, 11.105], [-4.457, 0.412, 11.108], [-7.224, -0.713, 11.105], [-1.77, 4.542, 11.103], [-7.06, -3.775, 11.104], [-6.853, 4.963, 11.103], [-4.34, 3.467, 11.101], [-6.889, 2.042, 11.107], [-2.001, -1.147, 11.136], [-8.037, -2.311, 13.074], [-2.474, 6.251, 13.113], [-5.409, -0.975, 13.109], [-8.19, -5.251, 13.111], [-5.114, 4.918, 13.136], [-7.726, 3.56, 13.134], [-5.246, 1.978, 13.132], [-4.931, 7.844, 13.169], [-2.794, 0.357, 13.166], [-2.324, 9.201, 13.169], [-2.636, 3.286, 13.168], [-7.898, 0.646, 13.169], [-5.545, -3.903, 13.169], [-1.081, 0.286, 14.249], [-3.238, 7.756, 14.25], [-3.718, -1.065, 14.246], [-3.399, 4.82, 14.228], [-0.924, 3.22, 14.22], [-6.339, -2.394, 14.222], [-6.489, -5.338, 14.227], [-8.804, -0.802, 14.222], [-6.179, 0.542, 14.225], [-3.56, 1.873, 14.255], [-5.862, 6.424, 14.258], [-8.649, 2.154, 14.259], [-6.024, 3.484, 14.241], [-2.007, -1.151, 15.345], [-1.692, 4.731, 15.319], [-7.107, -0.893, 15.317], [-4.16, 6.325, 15.342], [-9.412, 3.672, 15.342], [-7.262, -3.819, 15.32], [-4.493, 0.449, 15.338], [-1.848, 1.79, 15.336], [-4.635, -2.483, 15.337], [-1.548, 7.667, 15.338], [-4.327, 3.395, 15.337], [-6.943, 2.058, 15.337], [-6.795, 4.995, 15.337], [-2.468, 6.242, 17.478], [-2.627, 3.31, 17.476], [-2.782, 0.368, 17.479], [-4.944, 7.85, 17.48], [-5.098, 4.911, 17.48], [-5.25, 1.969, 17.479], [-5.414, -0.973, 17.477], [-5.564, -3.914, 17.476], [-7.721, 3.573, 17.48], [-7.872, 0.63, 17.476], [-8.029, -2.308, 17.472], [-8.183, -5.242, 17.478], [-2.317, 9.186, 17.481], [-1.546, 7.669, 19.614], [-1.699, 4.728, 19.615], [-1.855, 1.788, 19.614], [-2.009, -1.153, 19.615], [-4.169, 6.332, 19.614], [-4.324, 3.391, 19.614], [-4.48, 0.45, 19.614], [-4.634, -2.49, 19.614], [-6.794, 4.996, 19.614], [-6.948, 2.055, 19.614], [-7.103, -0.887, 19.615], [-7.257, -3.826, 19.616], [-9.418, 3.661, 19.614], [-3.244, 7.761, 20.715], [-3.398, 4.82, 20.715], [-3.553, 1.879, 20.715], [-3.707, -1.061, 20.714], [-5.868, 6.425, 20.714], [-6.022, 3.484, 20.714], [-6.177, 0.543, 20.715], [-6.331, -2.398, 20.716], [-6.486, -5.338, 20.715], [-8.647, 2.148, 20.714], [-8.801, -0.794, 20.716], [-0.929, 3.216, 20.716], [-1.083, 0.276, 20.715], [-2.472, 6.25, 21.815], [-2.627, 3.309, 21.815], [-2.782, 0.368, 21.815], [-4.942, 7.854, 21.814], [-5.096, 4.913, 21.814], [-5.251, 1.972, 21.815], [-5.404, -0.969, 21.815], [-5.559, -3.909, 21.815], [-7.72, 3.577, 21.815], [-7.875, 0.636, 21.815], [-8.029, -2.305, 21.816], [-8.184, -5.246, 21.815], [-2.317, 9.192, 21.815], [-1.545, 7.67, 23.954], [-1.7, 4.73, 23.954], [-1.854, 1.789, 23.954], [-2.008, -1.152, 23.954], [-4.169, 6.334, 23.954], [-4.324, 3.393, 23.954], [-4.478, 0.452, 23.954], [-4.632, -2.489, 23.954], [-6.793, 4.997, 23.954], [-6.948, 2.056, 23.954], [-7.102, -0.884, 23.954], [-7.257, -3.826, 23.954], [-9.418, 3.66, 23.954], [-2.473, 6.249, 26.093], [-2.627, 3.308, 26.092], [-2.782, 0.367, 26.092], [-4.942, 7.853, 26.092], [-5.096, 4.912, 26.092], [-5.251, 1.972, 26.092], [-5.406, -0.969, 26.092], [-5.56, -3.91, 26.092], [-7.721, 3.576, 26.092], [-7.875, 0.635, 26.093], [-8.029, -2.306, 26.092], [-8.184, -5.247, 26.092], [-2.318, 9.19, 26.093], [-3.245, 7.76, 27.193], [-3.399, 4.819, 27.192], [-3.553, 1.879, 27.192], [-3.708, -1.062, 27.191], [-5.868, 6.424, 27.192], [-6.022, 3.483, 27.192], [-6.177, 0.542, 27.192], [-6.331, -2.399, 27.192], [-6.486, -5.34, 27.192], [-8.647, 2.146, 27.193], [-8.801, -0.795, 27.193], [-0.929, 3.215, 27.192], [-1.083, 0.274, 27.192], [-1.547, 7.668, 28.294], [-1.7, 4.726, 28.292], [-1.856, 1.786, 28.292], [-2.01, -1.154, 28.292], [-4.172, 6.33, 28.293], [-4.325, 3.39, 28.292], [-4.48, 0.449, 28.292], [-4.633, -2.491, 28.292], [-6.795, 4.995, 28.292], [-6.948, 2.055, 28.292], [-7.102, -0.888, 28.293], [-7.257, -3.828, 28.293], [-9.418, 3.659, 28.293], [-2.475, 6.239, 30.424], [-2.632, 3.304, 30.429], [-2.781, 0.366, 30.429], [-4.944, 7.85, 30.427], [-5.101, 4.907, 30.428], [-5.25, 1.964, 30.43], [-5.402, -0.975, 30.428], [-5.56, -3.915, 30.43], [-7.72, 3.573, 30.426], [-7.872, 0.633, 30.424], [-8.031, -2.31, 30.427], [-8.187, -5.248, 30.428], [-2.324, 9.189, 30.424]]}}], "notes_on_the_results": {"notes": ["at hole barriers under 0.02 eV the Fermi level is inside r²SCAN's own valence band, whose holes may hold the barrier up", "the search could add or remove atoms at the chemical potentials given, as if from a reservoir, and the interface energy includes what that gained; had the two crystals been their only source, with pure elements left over, the same cells would give 1.31 J/m², or less if those elements reacted in turn"]}, "run_times": ["structure search with the learned potential PET-MAD, 3 runs (139 to 305 atoms): 956 to 1,580 s each on 16 vCPUs (AMD EPYC, Intel Xeon).", "r²SCAN relaxation in our DFT code, 2 runs (303 to 305 atoms): 516 to 1,117 s each on 60 vCPUs (Intel Xeon).", "r²SCAN single point in our DFT code (303 atoms): 4,382 s on 60 vCPUs (Intel Xeon).", "r²SCAN single point in our DFT code (305 atoms): 663 s on 60 vCPUs (AMD EPYC)."]}